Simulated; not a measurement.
{"material": "amorphous Al₂Zr₂O₇ on 3C-SiC", "family": "amorphous insulators on silicon, germanium and other cubic channels", "design": {"channel": "3C-SiC", "host": "Al", "guest": "Zr", "share": 0.5, "nitrogen": 0}, "what": "one cell of amorphous Al₂Zr₂O₇", "formula": "Al20Zr20O70", "method": "Quenched from the melt with the learned potential PET-MAD, which also gave the vibrations, and relaxed with its cell in r²SCAN (our DFT code). The gap with vibrations is from one snapshot, so its difference from the gap at rest is noisy. A gap is at Γ. It passes over one filled level for every 20 anions, and up to as many empty ones that are spread over fewer than ten atoms. The optical permittivity is from r²SCAN in VASP.", "check_against_measurements": {"summary": "This method failed its check, against internal photoemission from one group on 12 channels and photoemission from seven groups on silicon. Between channels, a change in the insulator's conduction edge over the channel's valence edge was 0.68 eV off (root mean square), where 0.5 was allowed and predicting no change gives 0.70. A change of insulator was 0.69 eV off for electrons, against 0.64, and 0.87 for holes, against 0.92. Without silica, both were about twice as far off as predicting no change. Against internal photoemission, the conduction edges of insulators other than silica lay 0.5 eV too low on silicon, on average, and 0.5 eV too high on germanium. Barriers for holes were 0.7 eV too high on average, and Al₂O₃'s and HfO₂'s on silicon 0.9 to 2.3 eV too high. Nine of the alloy channels weren't compared, SiGe among them. The channel's gap, which the barrier for electrons subtracts, is unchecked, as are the density, the permittivity and the bonds.", "properties": {}}, "caveats": ["By our own rule, a cell is partly crystallised if its cations' strongest Bragg peak is over half a perfect crystal's. Glassy ones have 0.15 to 0.4 of it, and some lie between.", "The hybrid's gaps of these glasses can miss those of real films by about 2 eV either way. Silica's is 9.9 eV against a measured 8.9 (Afanas'ev and Stesmans, 2000)."], "quench_ps": 13.8, "partly_crystallised": false, "density_g_cm3": 4.313, "optical_permittivity_zz": 3.7, "gap_ev": {"r2scan": 4.565, "hse06": 5.698, "dielectric_dependent_pbe0": 6.671, "dielectric_dependent_pbe0_with_vibrations": 6.619}, "cations": {"Al": {"anions_around": 4.65, "median_bond_angstrom": 1.808}, "Zr": {"anions_around": 6.45, "median_bond_angstrom": 2.132}}, "largest_force_left_ev_angstrom": 0.034, "structure_from_learned_potential": {"lattice_angstrom": [[11.048, 0.0, 0.0], [0.0, 11.048, 0.0], [0.0, 0.0, 11.048]], "sites_fractional": [["O", 0.0372, 0.9808, 0.4561], ["Al", 0.2296, 0.0133, 0.7905], ["O", 0.8956, 0.8276, 0.2034], ["O", 0.5778, 0.6486, 0.2206], ["Al", 0.4268, 0.1301, 0.4276], ["O", 0.4657, 0.7258, 0.406], ["Al", 0.1117, 0.4295, 0.8151], ["O", 0.2008, 0.9892, 0.9446], ["O", 0.256, 0.3526, 0.4987], ["Zr", 0.4998, 0.4904, 0.6861], ["O", 0.1923, 0.743, 0.552], ["Zr", 0.765, 0.7214, 0.6723], ["O", 0.8638, 0.4203, 0.5394], ["Zr", 0.4006, 0.3207, 0.8933], ["O", 0.1658, 0.0556, 0.1917], ["O", 0.2176, 0.3698, 0.9158], ["O", 0.4407, 0.1971, 0.5705], ["Zr", 0.309, 0.9915, 0.0863], ["Al", 0.0256, 0.0797, 0.1157], ["O", 0.0802, 0.5369, 0.0982], ["O", 0.7491, 0.301, 0.3518], ["Al", 0.47, 0.2607, 0.1579], ["Al", 0.8389, 0.9832, 0.9246], ["O", 0.6926, 0.524, 0.3655], ["Zr", 0.8918, 0.9025, 0.3692], ["O", 0.9033, 0.9032, 0.8051], ["O", 0.2657, 0.1114, 0.4504], ["O", 0.4518, 0.5044, 0.8765], ["Al", 0.2352, 0.6899, 0.0995], ["Zr", 0.7573, 0.4355, 0.2086], ["O", 0.5845, 0.0797, 0.7076], ["O", 0.705, 0.8162, 0.3316], ["Zr", 0.7296, 0.7721, 0.1338], ["O", 0.953, 0.7155, 0.6506], ["O", 0.5858, 0.715, 0.0071], ["Zr", 0.2648, 0.7222, 0.7433], ["O", 0.3369, 0.9209, 0.7093], ["Zr", 0.0501, 0.8164, 0.9326], ["O", 0.7223, 0.2155, 0.5773], ["Zr", 0.1084, 0.1302, 0.3645], ["O", 0.3424, 0.3382, 0.0932], ["Al", 0.4785, 0.7486, 0.1268], ["Zr", 0.0069, 0.6624, 0.2346], ["O", 0.3344, 0.8227, 0.1327], ["O", 0.8109, 0.2655, 0.1476], ["O", 0.9933, 0.4288, 0.9182], ["O", 0.4464, 0.7341, 0.7899], ["Zr", 0.3098, 0.6565, 0.4213], ["Zr", 0.6028, 0.0573, 0.0402], ["O", 0.0954, 0.3373, 0.6826], ["O", 0.5318, 0.2277, 0.0023], ["O", 0.4282, 0.2506, 0.3204], ["O", 0.5669, 0.3976, 0.1757], ["Al", 0.7917, 0.1653, 0.2771], ["O", 0.3801, 0.6104, 0.1058], ["O", 0.728, 0.9041, 0.0045], ["O", 0.6616, 0.8692, 0.7039], ["O", 0.322, 0.1568, 0.8018], ["O", 0.163, 0.5596, 0.736], ["O", 0.1966, 0.6631, 0.2739], ["O", 0.9779, 0.7297, 0.4034], ["O", 0.6758, 0.6719, 0.5371], ["O", 0.0947, 0.7734, 0.1062], ["Al", 0.7172, 0.4019, 0.4706], ["O", 0.9423, 0.4784, 0.2941], ["O", 0.6703, 0.0826, 0.2084], ["Al", 0.9223, 0.5492, 0.0021], ["Zr", 0.0002, 0.9286, 0.6463], ["Al", 0.6226, 0.6753, 0.3853], ["O", 0.3735, 0.4958, 0.3288], ["O", 0.098, 0.5224, 0.4983], ["O", 0.2187, 0.7131, 0.9256], ["O", 0.6458, 0.5997, 0.768], ["O", 0.8377, 0.6154, 0.1421], ["O", 0.5457, 0.3263, 0.7725], ["Al", 0.049, 0.6712, 0.5356], ["Zr", 0.7181, 0.0244, 0.5838], ["Al", 0.5771, 0.2375, 0.6468], ["Zr", 0.5006, 0.9262, 0.7753], ["O", 0.1749, 0.3045, 0.268], ["O", 0.8858, 0.0765, 0.6466], ["O", 0.834, 0.876, 0.5494], ["O", 0.0136, 0.2579, 0.4547], ["O", 0.031, 0.2263, 0.0485], ["O", 0.5636, 0.8847, 0.1709], ["O", 0.586, 0.3986, 0.5599], ["O", 0.4368, 0.0966, 0.1525], ["O", 0.3502, 0.5755, 0.5937], ["Al", 0.9887, 0.4187, 0.4322], ["Al", 0.4706, 0.5209, 0.2024], ["Al", 0.2184, 0.4655, 0.6096], ["Zr", 0.2635, 0.2143, 0.6313], ["O", 0.5324, 0.0134, 0.428], ["O", 0.1305, 0.8568, 0.7644], ["O", 0.131, 0.0765, 0.679], ["O", 0.9408, 0.087, 0.2551], ["O", 0.9707, 0.9778, 0.0119], ["O", 0.4662, 0.9683, 0.9476], ["Al", 0.5391, 0.6374, 0.8827], ["Al", 0.6195, 0.9609, 0.3078], ["O", 0.7657, 0.0407, 0.3985], ["O", 0.3306, 0.3791, 0.7091], ["Al", 0.307, 0.352, 0.3503], ["Zr", 0.9108, 0.2594, 0.6333], ["Zr", 0.861, 0.2868, 0.9671], ["Zr", 0.1522, 0.3655, 0.0883], ["O", 0.7643, 0.1216, 0.9444], ["O", 0.7917, 0.4476, 0.0151], ["O", 0.9278, 0.6859, 0.9252], ["O", 0.8476, 0.2938, 0.7876]]}, "structure_after_r2scan": {"lattice_angstrom": [[10.795, -0.293, -0.097], [-0.293, 10.991, 0.151], [-0.097, 0.151, 11.316]], "sites_fractional": [["O", 0.0336, 0.9816, 0.4606], ["Al", 0.2322, 0.0143, 0.7902], ["O", 0.8948, 0.8329, 0.2087], ["O", 0.568, 0.6424, 0.2191], ["Al", 0.4264, 0.126, 0.4294], ["O", 0.467, 0.7352, 0.397], ["Al", 0.1234, 0.4188, 0.8192], ["O", 0.1984, 0.9906, 0.9406], ["O", 0.2565, 0.3528, 0.4962], ["Zr", 0.515, 0.4986, 0.6748], ["O", 0.1975, 0.7428, 0.5582], ["Zr", 0.7572, 0.7214, 0.6633], ["O", 0.8704, 0.4212, 0.5364], ["Zr", 0.4163, 0.3152, 0.8805], ["O", 0.1606, 0.0518, 0.1946], ["O", 0.2297, 0.3561, 0.9224], ["O", 0.4458, 0.1911, 0.5687], ["Zr", 0.2958, 0.9844, 0.0897], ["Al", 0.0192, 0.0808, 0.1205], ["O", 0.0929, 0.549, 0.098], ["O", 0.752, 0.3021, 0.3499], ["Al", 0.4692, 0.2593, 0.1624], ["Al", 0.8328, 0.9871, 0.9235], ["O", 0.702, 0.5264, 0.3634], ["Zr", 0.8867, 0.9, 0.3717], ["O", 0.8989, 0.9114, 0.8071], ["O", 0.2624, 0.1101, 0.4513], ["O", 0.4565, 0.4994, 0.8678], ["Al", 0.2216, 0.6835, 0.0814], ["Zr", 0.7607, 0.4359, 0.2066], ["O", 0.5916, 0.0813, 0.7091], ["O", 0.7009, 0.8108, 0.3343], ["Zr", 0.7258, 0.7691, 0.1379], ["O", 0.9499, 0.7157, 0.6458], ["O", 0.5804, 0.7115, 0.0097], ["Zr", 0.2593, 0.7267, 0.745], ["O", 0.3398, 0.9249, 0.7147], ["Zr", 0.0444, 0.8277, 0.9292], ["O", 0.7249, 0.2179, 0.5721], ["Zr", 0.1046, 0.1351, 0.3633], ["O", 0.35, 0.364, 0.1237], ["Al", 0.4703, 0.7413, 0.1254], ["Zr", 0.0079, 0.6706, 0.2395], ["O", 0.3287, 0.8154, 0.1256], ["O", 0.8115, 0.2663, 0.1494], ["O", 0.0097, 0.4334, 0.9264], ["O", 0.4439, 0.7362, 0.7959], ["Zr", 0.3103, 0.6562, 0.423], ["Zr", 0.5997, 0.0555, 0.0478], ["O", 0.1046, 0.3353, 0.6841], ["O", 0.5259, 0.2317, 0.0083], ["O", 0.4293, 0.2485, 0.3234], ["O", 0.5726, 0.3984, 0.1778], ["Al", 0.7897, 0.1666, 0.2797], ["O", 0.3649, 0.6053, 0.0979], ["O", 0.7232, 0.905, 0.0097], ["O", 0.6537, 0.8669, 0.6944], ["O", 0.3302, 0.1569, 0.796], ["O", 0.1769, 0.5516, 0.7387], ["O", 0.1895, 0.673, 0.287], ["O", 0.9723, 0.7295, 0.4062], ["O", 0.6466, 0.6476, 0.5448], ["O", 0.091, 0.7793, 0.1008], ["Al", 0.7202, 0.3996, 0.4659], ["O", 0.9512, 0.4826, 0.2935], ["O", 0.6604, 0.0831, 0.2153], ["Al", 0.9316, 0.554, 0.0004], ["Zr", 0.9962, 0.9317, 0.6445], ["Al", 0.6154, 0.6639, 0.3829], ["O", 0.3727, 0.5001, 0.3275], ["O", 0.1037, 0.5252, 0.5025], ["O", 0.2075, 0.7168, 0.92], ["O", 0.6512, 0.6093, 0.7759], ["O", 0.8396, 0.618, 0.1378], ["O", 0.5632, 0.3292, 0.7685], ["Al", 0.0479, 0.672, 0.5353], ["Zr", 0.7098, 0.0229, 0.5769], ["Al", 0.5835, 0.2399, 0.6462], ["Zr", 0.5052, 0.9279, 0.7832], ["O", 0.1708, 0.3028, 0.2688], ["O", 0.8836, 0.0761, 0.6392], ["O", 0.8238, 0.8731, 0.5483], ["O", 0.0129, 0.2576, 0.456], ["O", 0.0325, 0.2301, 0.0554], ["O", 0.5598, 0.881, 0.1716], ["O", 0.5893, 0.3955, 0.5567], ["O", 0.4266, 0.0953, 0.1536], ["O", 0.3619, 0.5733, 0.5866], ["Al", 0.9939, 0.4193, 0.4301], ["Al", 0.4523, 0.505, 0.1882], ["Al", 0.2251, 0.4631, 0.6106], ["Zr", 0.2687, 0.2133, 0.6256], ["O", 0.5284, 0.0084, 0.429], ["O", 0.1265, 0.8608, 0.7623], ["O", 0.1328, 0.0769, 0.6774], ["O", 0.9367, 0.088, 0.2566], ["O", 0.9662, 0.9839, 0.0123], ["O", 0.4647, 0.97, 0.95], ["Al", 0.538, 0.638, 0.8834], ["Al", 0.6109, 0.9526, 0.3109], ["O", 0.7641, 0.0391, 0.3983], ["O", 0.3433, 0.3765, 0.7015], ["Al", 0.3098, 0.3512, 0.351], ["Zr", 0.915, 0.2601, 0.6336], ["Zr", 0.8635, 0.2889, 0.9706], ["Zr", 0.1603, 0.3741, 0.0894], ["O", 0.7575, 0.1231, 0.9472], ["O", 0.7991, 0.4474, 0.0134], ["O", 0.926, 0.6873, 0.9182], ["O", 0.8712, 0.2829, 0.7929]]}, "run_times": ["r²SCAN and HSE06 on the channel's crystal in our DFT code (8 atoms): 9 s on 16 vCPUs (AMD EPYC).", "melt, quench and vibrations of the glass with PET-MAD, 6 runs (110 atoms): 1,083 to 4,447 s each on 4 vCPUs (AMD EPYC, Intel Xeon).", "r²SCAN relaxation of the glass in our DFT code, 6 runs (110 atoms): 102 to 348 s each on 16 vCPUs (AMD EPYC, Intel Xeon).", "levels of the glass in our DFT code, once with HSE06 and twice with dielectric-dependent PBE0, 6 runs (110 atoms): 188 to 1,112 s each on 16 vCPUs (AMD EPYC, Intel Xeon).", "melt and quench of the insulator on the channel with PET-MAD, 10 runs (238 atoms): 722 to 1,669 s each on 16 vCPUs (AMD EPYC, Intel Xeon).", "r²SCAN relaxation of the stack in our DFT code, 10 runs (238 atoms): 78 to 240 s each on 16 vCPUs (AMD EPYC, Intel Xeon)."]}